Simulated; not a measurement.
{"formula": "PbHg2Cl6", "space_group": "P-1", "property": "refractive index and optical absorption", "method": {"name": "r²SCAN+rVV10 by independent particles, moved to HSE06's gap, without excitons, local fields, phonons or spin–orbit coupling", "program": "dft", "known_error": "In our tests on 54 crystals with direct gaps over 1.2 eV, it missed the refractive index measured below the gap by 3% on average, while Abbe numbers were about a quarter too high, and absorption near the edge was often only half the measured."}, "notes": ["Local fields would lower the index and the absorption most for light polarised perpendicular to its layers. In our tests on four layered semiconductors, that index less the one within the layers was 0.2 to 0.6 too high, so a large birefringence may be half the real one, and a small one many times too small or of the wrong sign. If p, d or f levels of Pb and Hg form a band edge, spin–orbit coupling mixes them, which can brighten a weak or forbidden transition, though not one that parity forbids, and can shrink the spread between polarisations.", "The onsets share the error of HSE06's gap. In our tests on 150 semiconductors to which it gave 1 to 4 eV, HSE06 missed the measured gap by 0.3 eV on average, and was up to about 1 eV too narrow in ionic ones.", "In our tests on five halides of Tl or Pb, HSE06's gap with the coupling was 0.4 to 1.0 eV narrower than the measured one.", "Coordinates of k are in the reciprocal axes of the conventional cell.", "The remaining notes are on the crystal's structure and ground state.", "Without spin–orbit coupling, the gap in r²SCAN+rVV10 of a halide of Tl or Pb is typically about 10% too narrow."], "caution": "Some of these results are doubtful; see the notes after them.", "structure": {"cell": {"a": 4.076, "b": 6.591, "c": 9.797, "alpha": 75.34, "beta": 94.68, "gamma": 84.52}, "sites": [["Pb", "1a", 0, 0, 0], ["Hg", "2i", 0.3465, 0.3857, 0.3391], ["Cl", "2i", 0.0843, 0.4354, 0.8397], ["Cl", "2i", 0.2098, 0.7541, 0.4828], ["Cl", "2i", 0.5228, 0.0824, 0.1828]], "relaxed_in": "r²SCAN+rVV10", "starting_structure": "a calculated one from the Alexandria database"}, "values": {"refractive_index_at_long_wavelengths": 1.99, "electronic_permittivity": 3.96, "refractive_index_at_589_nm": 2.05, "refractive_index_at_589_nm_by_polarisation": {"at 22° from b": 1.95, "at 35° from c": 2.04, "at 45° from a": 2.17}, "birefringence_at_long_wavelengths": 0.2, "birefringence_at_589_nm": 0.216, "abbe_number": 22, "onset_of_direct_absorption_at_1_per_μm_eV": 3.87, "onset_above_band_gap_eV": 0.3, "onset_of_direct_absorption_at_10_per_μm_eV": 4.28, "direct_absorption_at_589_nm_per_μm": 0, "efficiency_of_an_ideal_solar_cell_0.5_μm_thick_by_direct_absorption_percent": 0.1}, "ground_state": {"method": "r²SCAN+rVV10", "program": "dft", "energy_above_hull_meV_per_atom": 50, "magnetic_order": "none"}, "notes_on_the_results": {"notes": ["Every transition is moved up by 0.77 eV, which makes the least direct gap 3.86 eV, as in HSE06. The band gap in HSE06 is 3.57 eV, and without phonons nothing is absorbed between the two.", "The transition across r²SCAN+rVV10's least direct gap, at a point near k = (0.14, 0.19, −0.17), is weak: its Kane energy 2|p|²/m is 0.43 eV, as a mean over polarisations. The first transition at that point whose mean Kane energy is 1 eV or more lies 1.93 eV higher.", "Some polarisation reaches 1 per μm at 3.86 eV, and at 4.00 eV all of them do, a spread of 0.14 eV. The first polarisation lies at 40° from a and the last at 52° from b, 84° apart.", "Up to 11 eV, the mean ε₂, smoothed by 0.1 eV, has peaks of 1.1 at 4.3 eV, 7.3 at 7.1 eV and 3.5 at 9.2 eV.", "Spin–orbit coupling, which is left out, narrows the least direct gap by 0.11 eV, and may move the onsets by as much."]}, "run_times": {"this_property": ["HSE06 single point with band energies (9 atoms, 48 k-points, bands at 6 k-points): 23 s on 16 vCPUs (Intel Xeon).", "r²SCAN+rVV10 single point with independent-particle optics (9 atoms, 80 k-points, 40-point k-mesh for the optics, 94 bands, k·p interpolation between the k-points): 76 s on 4 vCPUs (Intel Xeon).", "r²SCAN+rVV10 single point with independent-particle optics (9 atoms, 80 k-points, 1 k-point for the optics, 20 empty bands): 52 s on 4 vCPUs (Intel Xeon).", "Together these used 15 vCPU-minutes."]}}